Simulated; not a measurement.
{"capacitor": "A film of wurtzite Al₀.₆₇Sc₀.₃₃N (0001), 8 cation planes thick, at the polar bulk's lattice, between Mo(110) electrodes, with 1/3 H added for each outermost cation at the top face", "model": "It's a periodic stack at 0 K, which starts as one domain with abrupt, coherent interfaces, though the search may move their outermost anions. One slab of the electrode joins the film's top to the next image's bottom, which shorts the capacitor. The cell's area is 82.9 Å², each plane has 9 of the film's cations, and the electrodes are strained onto it. The alloy is one ordered arrangement, with the same composition in every layer, and its rarer cations in zigzag chains of neighbours across the film, so its gap can differ from a random alloy's. Unless a change is named, the film starts stoichiometric, in whole bilayers. Polarisation is counted from the flat, layered form's, so it points to the metal-polar face.", "method": "Plane-wave PAW DFT in VASP 6.6.1 at 520 eV, with 3 irreducible k-points, Gaussian smearing of 0.15 eV and no spin. For each face the learned potential PET-MAD proposed structures, from a basin-hopping search of the registry and the outermost atoms' places, at one orientation of the electrode. Where it found several low ones, they were ranked by three DFT steps each, in a film of 6 cation planes whose middle was held as in the bulk. The whole stack's atoms and its third cell vector were then relaxed in r²SCAN+rVV10, with PET-MAD proposing the steps. Every other method is a single point on that structure. A barrier is the distance from the Fermi level to the film's band edge, extrapolated to its outermost cations along the straight line of the electrostatic potential at its middle's atoms, whose slope is the field. In a polar (001) fluorite that line is fitted with a tail from each face, which falls to 31% a plane, so its field is the one that the middle would have without the faces' distortions. r²SCAN+rVV10's edges are those of a crystal that repeats the film's middle, on a Γ-centred mesh and without spin–orbit coupling. Each other method's edges are those, moved by its difference from r²SCAN+rVV10 in the bulk. r²SCAN+rVV10, PBEsol, LDA and RPBE, whose gaps are too small, are each self-consistent in the whole stack, as is TASK, whose gap is wider. The values with HSE06's edges keep r²SCAN+rVV10's potential and Fermi level in the stack. The polarisation is the Berry phase of the crystal that repeats the middle, and the displacement field adds the electrons' response to the film's field, by PBEsol's optical permittivity. A layer's offset is null where it lacks a fifth or more of the bulk's anions. A contact is a pair within 1.2 times the sum of its covalent radii, and isn't a bond where anions lie between two metals.", "known_errors": "These ideal interfaces miss our marks against measured ones, which are rough, oxidised and full of defects. Our 52 barriers with HSE06's edges are a mean of 0.6 eV (28%) off, counting three that we couldn't calculate as wholly wrong, and their changes between electrodes 0.47 eV (94%), with 71% of signs right. In GaN the Fermi level always came out too near the valence band, by up to 1.2 eV. In our own tests, HSE06 in the whole stack differed from its edges alone by a mean of 0.15 eV, and by up to 0.7 (25%). An electrode twice as thick moved two stacks' barriers by up to 0.07 eV (3%), and Quantum ESPRESSO matched VASP's PBEsol barriers to a mean of 0.01 eV (under 1%). The barriers' changes on switching also miss our mark. Eight are a mean of 0.7 eV (130%) from measured ones, which is worse than guessing no change. SrRuO₃'s screening length on BaTiO₃ is 2.1 and 3.4 times two measured ones. An electrode twice as thick moved two stacks' changes by 0.05 eV (14 and 10%). The four built-in voltages that we checked against measurements were a mean of 1.3 V (about 190%) off, and two had the wrong sign. These energies have no measured values to be checked against. Faces of nearly the same energy can have very different barriers, and the search can miss a lower one. Between HfO₂, Hf₀.₅Zr₀.₅O₂ and ZrO₂ on one electrode, beyond the usual shift between those films, 30% of the barriers differed by over 0.25 eV (14% of their mean), and the worst by 2.5 eV, which can reverse the change on switching. So such a difference may come from the face that was found, and not from the film or electrode.", "numerical_checks": {"polarised_upwards": "The relaxation took 7 DFT points, and left a largest force of 0.017 eV/Å. A single point with spin ended with no moment over 0.05 µB. A finer k-mesh moves PBEsol's barriers by up to 0.013 eV (0.5% of its gap), and the voltage across the film from 0.292 to 0.272 V (by 7%).", "polarised_downwards": "The relaxation took 9 DFT points, and left a largest force of 0.029 eV/Å. A single point with spin ended with no moment over 0.05 µB. A finer k-mesh moves PBEsol's barriers by up to 0.004 eV (0.1% of its gap), and the voltage across the film from -0.299 to -0.296 V (by 1%)."}, "the_film's_bulk": {"lattice": "stress-free", "atoms_in_its_cell": 12, "that_cell's_r²SCAN+rVV10_edges_A": [5.636, 5.657, 4.96], "angles_deg": [90.0, 90.0, 119.9], "gaps_eV": {"r²SCAN+rVV10": 3.28, "PBEsol": 2.8, "LDA": 2.75, "RPBE": 2.94, "TASK": 3.93, "HSE06": 4.2}, "the_polar_phase's_r²SCAN+rVV10_polarisation_across_the_film_uC_per_cm2": 106.3, "its_PBEsol_optical_permittivity": 5.7}, "the_electrodes": {"crystal": "bcc Mo", "face": "Mo(110)", "r²SCAN+rVV10_bulk_a_b_c_A": [3.14, 3.14, 3.14], "principal_strains_to_fit_the_film_percent": [3.6, -4.3], "atomic_planes": 5, "atoms_in_its_first_plane": {"Mo": 12}}, "on_switching": {"about": "Each polarity has its own lowest interfaces, so these include any change in their bonding or registry, which a real electrode may not follow. The effective screening length is ε₀ times the barrier's change over the displacement field's, and is negative where that bonding outweighs the imperfect screening.", "the_bottom_electrode": {"electron_barrier_with_the_polarisation_pointing_away_less_towards_it_eV": {"r²SCAN+rVV10": -0.32, "PBEsol": -0.3, "LDA": -0.27, "RPBE": -0.31, "TASK": -0.35, "the_methods_agree_in_sign": "yes", "PBEsol_on_a_finer_k-mesh": -0.28}, "r²SCAN+rVV10_effective_screening_length_A": -0.013}, "the_top_electrode": {"electron_barrier_with_the_polarisation_pointing_away_less_towards_it_eV": {"r²SCAN+rVV10": -0.3, "PBEsol": -0.3, "LDA": -0.28, "RPBE": -0.29, "TASK": -0.3, "the_methods_agree_in_sign": "yes", "PBEsol_on_a_finer_k-mesh": -0.28}, "r²SCAN+rVV10_effective_screening_length_A": -0.012}, "built-in_voltage_as_the_top's_electron_barrier_less_the_bottom's_interpolated_to_no_displacement_field_V": {"r²SCAN+rVV10": -0.01, "PBEsol": 0.0, "LDA": -0.01, "RPBE": 0.0, "TASK": -0.01, "the_methods_agree_in_sign": "too close to tell"}, "mean_of_the_two_electron_barriers_upwards_less_downwards_eV": {"r²SCAN+rVV10": -0.01, "PBEsol": 0.0, "LDA": 0.0, "RPBE": -0.01, "TASK": -0.03, "the_methods_agree_in_sign": "too close to tell"}, "energy_polarised_upwards_less_downwards_J_per_m2": {"r²SCAN+rVV10": -0.32, "PBEsol": -0.33, "LDA": -0.35, "RPBE": -0.31, "the_methods_agree_in_sign": "yes", "PBEsol_on_a_finer_k-mesh": -0.33}, "r²SCAN+rVV10_voltage_on_the_top_electrode_that_would_make_both_equally_stable_to_first_order_V": 0.15}, "what_the_change_does": {"about": "These are against the same capacitor with no change. The changed face was searched afresh, so they include any change in its reconstruction or registry, which can outweigh a small change's own effect. The H comes from H₂ at 0 K, with no zero-point energy or correction of the molecule's binding.", "without_the_change": "It stays polar, with 103% of the bulk's polarisation across its middle.", "polarised_upwards": {"outcome": "It stays polar, with 103% of the bulk's polarisation across its middle.", "shift_of_the_top's_electron_barrier_eV": {"r²SCAN+rVV10": -0.03, "PBEsol": -0.02, "LDA": -0.02, "RPBE": -0.02, "TASK": -0.04, "the_methods_agree_in_sign": "too close to tell"}, "energy_of_the_change_eV_for_each_atom_added": {"r²SCAN+rVV10": -0.6, "PBEsol": -0.66, "LDA": -0.82, "RPBE": -0.33, "the_methods_agree_in_sign": "yes", "PBEsol_on_a_finer_k-mesh": -0.65}}, "polarised_downwards": {"outcome": "It stays polar, with 102% of the bulk's polarisation across its middle.", "shift_of_the_top's_electron_barrier_eV": {"r²SCAN+rVV10": 0.03, "PBEsol": 0.03, "LDA": 0.02, "RPBE": 0.04, "TASK": 0.05, "the_methods_agree_in_sign": "too close to tell"}, "energy_of_the_change_eV_for_each_atom_added": {"r²SCAN+rVV10": -0.04, "PBEsol": -0.09, "LDA": -0.22, "RPBE": 0.21, "the_methods_agree_in_sign": "no", "PBEsol_on_a_finer_k-mesh": -0.09}}}, "polarised_upwards": {"outcome": "It stays polar, with 103% of the bulk's polarisation across its middle.", "between_the_outermost_cation_planes_A": 17.42, "barriers_at_the_bottom_and_top_eV": {"HSE06's edges on r²SCAN+rVV10's line-up": {"for_electrons": [1.43, 1.73], "for_holes": [2.84, 2.54]}, "r²SCAN+rVV10": {"for_electrons": [1.09, 1.39], "for_holes": [2.27, 1.97]}, "PBEsol": {"for_electrons": [0.85, 1.15], "for_holes": [2.02, 1.73]}, "LDA": {"for_electrons": [0.82, 1.09], "for_holes": [2.0, 1.73]}, "RPBE": {"for_electrons": [0.95, 1.25], "for_holes": [2.07, 1.77]}, "TASK": {"for_electrons": [1.42, 1.74], "for_holes": [2.58, 2.26]}, "PBEsol_on_a_finer_k-mesh": {"for_electrons": [0.86, 1.13], "for_holes": [2.01, 1.74]}}, "upward_field_in_the_film_MV_per_cm": {"r²SCAN+rVV10": 1.7, "PBEsol": 1.7, "LDA": 1.6, "RPBE": 1.7, "TASK": 1.8}, "r²SCAN+rVV10_in_the_middle": {"upward_polarisation_of_its_structure_at_no_field_uC_per_cm2": 109.0, "upward_displacement_field_uC_per_cm2": 109.9, "strain_across_the_film_percent": 0.4}, "r²SCAN+rVV10_cation_planes_from_the_bottom": {"height_A": [0.0, 2.48, 4.96, 7.45, 9.94, 12.44, 14.92, 17.42], "cations'_offset_above_their_layer's_anions_A": [0.54, 0.51, 0.52, 0.52, 0.52, 0.52, 0.51, 0.55], "that_offset_in_the_bulk_A": [0.5, 0.5, 0.5, 0.5, 0.5, 0.5, 0.5, 0.5], "states_at_the_Fermi_level_per_eV_and_cation": [0.038, 0.0042, 0.00053, 8.3e-05, 0.00023, 0.0012, 0.011, 0.047], "cations'_mean_Bader_charge_e": [2.18, 2.23, 2.22, 2.22, 2.22, 2.22, 2.22, 2.04]}, "r²SCAN+rVV10_interfaces": {"bottom": {"outermost_cations_to_the_electrode's_first_plane_A": 2.55, "that_plane's_buckling_A": 0.28, "outermost_non-metals'_heights_beyond_those_cations_A": {"N": [0.18, 0.22, 0.34, 0.45, 0.64, 0.66, 0.69, 0.83, 0.87]}, "contacts_from_the_film_to_the_electrode": [{"pair": "N–Mo", "per_nm2": 19.3, "shortest_and_mean_A": [2.06, 2.33]}, {"pair": "Al–Mo", "per_nm2": 13.3, "shortest_and_mean_A": [2.66, 2.92]}, {"pair": "Sc–Mo", "per_nm2": 15.7, "shortest_and_mean_A": [2.74, 3.28]}], "Bader_charge_of_the_electrode's_nearer_half_e_per_nm2": 3.34, "outermost_non-metals'_mean_Bader_charges_e": {"N": -2.01}, "search": "PET-MAD relaxed 192 structures, and DFT tried 4. In J/m² over the chosen one they had 0.00, 0.31, 0.23, 0.30 in r²SCAN+rVV10, roughly, and 0.00, 0.25, 0.29, 0.30 on PET-MAD."}, "top": {"outermost_cations_to_the_electrode's_first_plane_A": 2.68, "that_plane's_buckling_A": 0.29, "outermost_non-metals'_heights_beyond_those_cations_A": {"H": [1.65, 1.68, 1.72], "N": [-0.6, -0.59, -0.59, -0.58, -0.56, -0.55, -0.54, -0.53, -0.38]}, "contacts_from_the_film_to_the_electrode": [{"pair": "H–Mo", "per_nm2": 10.9, "shortest_and_mean_A": [1.87, 1.95]}, {"pair": "Al–Mo", "per_nm2": 15.7, "shortest_and_mean_A": [2.82, 3.0]}, {"pair": "Sc–Mo", "per_nm2": 15.7, "shortest_and_mean_A": [2.84, 3.55]}], "Bader_charge_of_the_electrode's_nearer_half_e_per_nm2": -1.3, "outermost_non-metals'_mean_Bader_charges_e": {"H": -0.53, "N": -2.21}, "search": "PET-MAD relaxed 192 structures, and DFT tried 4. In J/m² over the chosen one they had 0.00, 0.02, 0.03, 0.03 in r²SCAN+rVV10, roughly, and 0.00, 0.01, 0.02, 0.02 on PET-MAD."}}, "r²SCAN+rVV10_structure": {"formula": "Sc24N72Al48H3Mo60", "cell_A": [[5.636, 0.0, 0.0], [-2.818, 14.715, 0.0], [1.894, -5.271, 31.498]], "only_these_atoms_are_printed": "those from 0.7 Å inside the outermost cations' planes to 3.7 Å outside", "atoms_x_y_z_A": "Mo -0.53 10.32 -2.72; Mo 4.43 0.41 -2.65; Mo 1.81 7.61 -2.64; Mo 3.85 5.19 -2.59; Mo 0.71 12.56 -2.58; Mo 0.04 2.68 -2.53; Mo 1.68 0.14 -2.53; Mo 0.78 5.29 -2.50; Mo -1.12 7.84 -2.50; Mo 2.69 2.80 -2.49; Mo -2.31 12.55 -2.45; Mo 2.30 9.94 -2.44; N -0.91 11.63 -0.87; N 4.40 1.86 -0.83; N 1.89 12.93 -0.69; N 1.54 3.01 -0.66; N 1.68 6.65 -0.64; N -1.04 7.99 -0.45; N -0.92 4.93 -0.34; N 2.12 9.83 -0.22; N -0.84 14.67 -0.18; Sc 0.01 9.75 -0.09; Sc 5.55 0.07 -0.07; Sc 2.62 4.85 -0.04; Al 0.07 13.05 0.00; Al 2.70 1.64 0.01; Al 2.92 11.49 0.02; Al 2.81 8.09 0.04; Al -0.18 3.25 0.06; Al -0.06 6.54 0.08; N 2.91 11.58 16.83; N 0.10 3.09 16.84; N 2.88 7.99 16.84; N 0.08 12.89 16.85; N 0.03 6.67 16.86; N 2.96 1.82 16.87; N 2.60 4.90 16.88; N -0.18 9.78 16.89; N 2.67 14.69 17.04; Sc 1.90 9.78 17.25; Sc 1.97 0.02 17.35; Sc 4.67 4.85 17.37; Al 1.83 6.53 17.43; Al -0.94 11.41 17.46; Al 1.88 3.25 17.47; Al -0.98 8.16 17.48; Al 1.86 13.02 17.49; Al 4.74 1.66 17.52; H 0.17 5.53 19.08; H -1.44 13.79 19.11; H 2.09 10.63 19.15; Mo 2.58 14.65 19.92; Mo 1.79 4.86 19.97; Mo 3.55 2.41 20.06; Mo 0.71 2.45 20.06; Mo 2.70 7.36 20.07; Mo -0.11 7.29 20.10; Mo 0.72 9.78 20.11; Mo 3.63 9.79 20.14; Mo -0.17 14.66 20.20; Mo 1.69 12.25 20.20; Mo -1.12 12.21 20.21; Mo 4.50 4.83 20.21"}}, "polarised_downwards": {"outcome": "It stays polar, with 102% of the bulk's polarisation across its middle.", "between_the_outermost_cation_planes_A": 17.43, "barriers_at_the_bottom_and_top_eV": {"HSE06's edges on r²SCAN+rVV10's line-up": {"for_electrons": [1.75, 1.43], "for_holes": [2.47, 2.79]}, "r²SCAN+rVV10": {"for_electrons": [1.41, 1.09], "for_holes": [1.9, 2.22]}, "PBEsol": {"for_electrons": [1.15, 0.85], "for_holes": [1.67, 1.97]}, "LDA": {"for_electrons": [1.1, 0.82], "for_holes": [1.68, 1.96]}, "RPBE": {"for_electrons": [1.25, 0.95], "for_holes": [1.71, 2.01]}, "TASK": {"for_electrons": [1.77, 1.44], "for_holes": [2.18, 2.51]}, "PBEsol_on_a_finer_k-mesh": {"for_electrons": [1.15, 0.85], "for_holes": [1.68, 1.97]}}, "upward_field_in_the_film_MV_per_cm": {"r²SCAN+rVV10": -1.8, "PBEsol": -1.7, "LDA": -1.6, "RPBE": -1.7, "TASK": -1.9}, "r²SCAN+rVV10_in_the_middle": {"upward_polarisation_of_its_structure_at_no_field_uC_per_cm2": -108.3, "upward_displacement_field_uC_per_cm2": -109.2, "strain_across_the_film_percent": 0.3}, "r²SCAN+rVV10_cation_planes_from_the_bottom": {"height_A": [0.0, 2.51, 5.0, 7.48, 9.97, 12.46, 14.95, 17.43], "cations'_offset_above_their_layer's_anions_A": [-0.54, -0.51, -0.52, -0.52, -0.52, -0.51, -0.51, -0.54], "that_offset_in_the_bulk_A": [-0.5, -0.5, -0.5, -0.5, -0.5, -0.5, -0.5, -0.5], "states_at_the_Fermi_level_per_eV_and_cation": [0.053, 0.011, 0.0012, 0.00025, 8.1e-05, 0.00037, 0.0032, 0.029], "cations'_mean_Bader_charge_e": [2.04, 2.22, 2.22, 2.22, 2.22, 2.23, 2.22, 2.19]}, "r²SCAN+rVV10_interfaces": {"bottom": {"outermost_cations_to_the_electrode's_first_plane_A": 2.59, "that_plane's_buckling_A": 0.42, "outermost_non-metals'_heights_beyond_those_cations_A": {"N": [-0.65, -0.6, -0.6, -0.59, -0.56, -0.56, -0.54, -0.5, -0.31]}, "contacts_from_the_film_to_the_electrode": [{"pair": "N–Mo", "per_nm2": 1.2, "shortest_and_mean_A": [2.64, 2.64]}, {"pair": "Al–Mo", "per_nm2": 19.3, "shortest_and_mean_A": [2.75, 3.0]}, {"pair": "Sc–Mo", "per_nm2": 16.9, "shortest_and_mean_A": [2.78, 3.47]}], "Bader_charge_of_the_electrode's_nearer_half_e_per_nm2": -3.23, "outermost_non-metals'_mean_Bader_charges_e": {"N": -2.21}, "search": "PET-MAD relaxed 192 structures, and DFT tried 4. In J/m² over the chosen one they had 0.00, 0.04, 0.25, 0.27 in r²SCAN+rVV10, roughly, and 0.00, 0.20, 0.25, 0.26 on PET-MAD."}, "top": {"outermost_cations_to_the_electrode's_first_plane_A": 2.65, "that_plane's_buckling_A": 0.27, "outermost_non-metals'_heights_beyond_those_cations_A": {"H": [1.83, 1.94, 1.94], "N": [-0.03, 0.23, 0.47, 0.49, 0.62, 0.67, 0.68, 0.87, 0.89]}, "contacts_from_the_film_to_the_electrode": [{"pair": "H–Mo", "per_nm2": 10.9, "shortest_and_mean_A": [1.82, 1.87]}, {"pair": "N–Mo", "per_nm2": 18.1, "shortest_and_mean_A": [2.08, 2.37]}, {"pair": "Al–Mo", "per_nm2": 13.3, "shortest_and_mean_A": [2.75, 3.0]}, {"pair": "Sc–Mo", "per_nm2": 12.1, "shortest_and_mean_A": [2.77, 3.23]}], "Bader_charge_of_the_electrode's_nearer_half_e_per_nm2": 4.76, "outermost_non-metals'_mean_Bader_charges_e": {"H": -0.45, "N": -2.0}, "search": "PET-MAD relaxed 192 structures, and DFT tried 4. In J/m² over the chosen one they had 0.00, 0.03, 0.04, 0.05 in r²SCAN+rVV10, roughly, and 0.00, 0.02, 0.08, 0.11 on PET-MAD."}}, "r²SCAN+rVV10_structure": {"formula": "Sc24N72Al48H3Mo60", "cell_A": [[5.636, 0.0, 0.0], [-2.818, 14.715, 0.0], [0.315, 5.531, 31.502]], "only_these_atoms_are_printed": "those from 0.7 Å inside the outermost cations' planes to 3.7 Å outside", "atoms_x_y_z_A": "Mo -1.69 9.86 -2.74; Mo 3.06 0.04 -2.73; Mo 1.21 2.49 -2.67; Mo -0.75 4.87 -2.65; Mo 4.01 2.42 -2.65; Mo 2.17 4.89 -2.59; Mo -0.67 12.30 -2.57; Mo 0.14 7.31 -2.56; Mo 2.14 12.23 -2.56; Mo 2.96 7.47 -2.55; Mo 1.06 9.83 -2.45; Mo 0.27 0.06 -2.33; Al -1.88 13.06 -0.08; Al 0.95 1.74 -0.04; Al 0.98 11.49 -0.02; Al 3.84 6.55 -0.02; Al 1.04 8.17 0.00; Al 3.76 3.33 0.01; Sc 3.67 0.04 0.03; Sc -1.84 9.87 0.03; Sc 0.91 4.91 0.09; N 0.16 0.04 0.31; N 0.26 9.82 0.50; N 2.98 4.96 0.54; N -0.10 12.93 0.56; N 2.83 8.05 0.56; N -0.02 6.72 0.59; N 2.75 11.64 0.60; N 2.74 1.85 0.60; N -0.09 3.15 0.65; Al 0.04 6.65 17.36; N 0.85 4.99 17.40; Al 0.06 3.32 17.40; Sc 2.94 4.97 17.42; Al 2.91 8.21 17.43; Al 2.88 1.71 17.44; Sc 0.13 0.15 17.45; Al 2.83 11.54 17.45; Sc 0.12 9.79 17.45; Al 0.00 13.09 17.46; N 3.70 0.04 17.66; N -1.82 13.03 17.89; N 1.14 8.06 17.92; N 3.69 9.91 18.04; N 3.91 3.11 18.10; N 3.93 6.78 18.11; N 1.17 1.99 18.30; N 0.98 11.58 18.32; H 2.10 4.73 19.26; H -0.84 4.75 19.36; H 2.82 14.57 19.37; Mo 2.51 3.03 19.95; Mo 2.46 10.48 19.96; Mo 1.35 8.02 19.99; Mo -2.13 12.94 20.00; Mo -0.51 10.49 20.06; Mo -1.35 7.99 20.07; Mo -0.55 3.01 20.08; Mo 4.09 0.50 20.08; Mo 3.38 5.71 20.17; Mo 0.62 5.52 20.17; Mo 1.39 0.77 20.19; Mo 0.63 12.79 20.22"}}, "run_times": ["r²SCAN+rVV10 relaxation of the film's bulk crystal in VASP (12 atoms): 1,844 s on 32 vCPUs (AMD EPYC).", "r²SCAN+rVV10, PBEsol, LDA, RPBE, TASK band edges of the film's bulk crystal in VASP (12 atoms): 82 s on 32 vCPUs (Intel Xeon).", "HSE06 band edges of the film's bulk crystal in VASP (12 atoms): 927 s on 32 vCPUs (AMD EPYC).", "r²SCAN+rVV10 Berry phases and PBEsol optical permittivity of the film's bulk crystal in VASP (12 atoms): 672 s on 32 vCPUs (AMD EPYC).", "r²SCAN+rVV10 relaxation of an electrode's bulk crystal in VASP (2 atoms): 164 s on 16 vCPUs (AMD EPYC).", "r²SCAN+rVV10 relaxation and single points of a molecule in VASP (2 atoms): 117 s on 16 vCPUs (AMD EPYC).", "search for an interface's structure with the learned potential PET-MAD, 4 runs (132 to 135 atoms): 606 to 842 s each on 32 vCPUs (AMD EPYC, Intel Xeon).", "first relaxation of a capacitor with the learned potential PET-MAD, 18 runs (168 to 207 atoms): 15 to 37 s each on 8 vCPUs (AMD EPYC, Intel Xeon).", "r²SCAN+rVV10 relaxation of a capacitor in VASP, with steps from PET-MAD, 21 runs (168 to 207 atoms): 2,495 to 8,138 s each on 32 vCPUs (AMD EPYC, Intel Xeon).", "r²SCAN+rVV10 single point of a capacitor in VASP, with Bader charges by critic2, 3 runs (204 to 207 atoms): 1,517 to 2,155 s each on 32 vCPUs (AMD EPYC, Intel Xeon).", "PBEsol, LDA, RPBE single points of a capacitor in VASP, 3 runs (204 to 207 atoms): 2,003 to 3,274 s each on 32 vCPUs (AMD EPYC, Intel Xeon).", "PBEsol single point of a capacitor in VASP, 3 runs (204 to 207 atoms): 1,101 to 1,584 s each on 32 vCPUs (AMD EPYC, Intel Xeon).", "r²SCAN+rVV10 single point of a capacitor with spin in VASP, 3 runs (204 to 207 atoms): 2,960 to 3,938 s each on 32 vCPUs (AMD EPYC, Intel Xeon).", "TASK single point of a capacitor in VASP, 3 runs (204 to 207 atoms): 1,550 to 3,376 s each on 32 vCPUs (AMD EPYC, Intel Xeon).", "r²SCAN+rVV10 band edges and Berry phase of a crystal that repeats the film's middle in VASP, 3 runs (12 atoms): 91 to 150 s each on 32 vCPUs (AMD EPYC, Intel Xeon)."]}